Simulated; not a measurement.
{"formula": "ZnMnGeO4", "space_group": "Pnma", "property": "band gap", "method": {"name": "HSE06, without phonons or spin–orbit coupling", "program": "dft", "known_error": "In our tests on eight chalcogenides of divalent manganese, HSE06 missed the measured gap by 0.3 eV on average, and was about 1 eV too narrow in the one oxide."}, "notes": ["Excitations within a partly filled d shell can absorb light far below this gap.", "Coordinates of k are in the reciprocal axes of the conventional cell.", "The remaining notes are on the crystal's structure and ground state.", "r²SCAN+U can choose the wrong magnetic order, or give one to a crystal that really has none."], "values": {"band_gap_eV": 2.8, "gap_type": "indirect", "valence_top_at": "zone-boundary point k = (0.5, 0.5, 0)", "conduction_bottom_at": "Γ", "least_direct_gap_eV": 2.86, "least_direct_gap_at": "Γ", "sizes_of_the_largest_moments_within_atomic_spheres_μB": {"Mn": 4.25}}, "structure": {"cell": {"a": 10.696, "b": 6.187, "c": 4.971}, "sites": [["Zn", "4a", 0, 0, 0], ["Mn", "4c", 0.2231, 0.25, 0.489], ["Ge", "4c", 0.4094, 0.25, 0.9307], ["O", "4c", 0.0577, 0.25, 0.7363], ["O", "4c", 0.4115, 0.25, 0.2805], ["O", "8d", 0.1596, 0.5255, 0.2686]], "relaxed_in": "r²SCAN+U (U = 1.7 eV on Mn)", "starting_structure": "a calculated one from the Materials Project"}, "ground_state": {"method": "r²SCAN+U", "program": "dft", "energy_above_hull_meV_per_atom": 23, "band_gap_eV": 1.77, "magnetic_order": "antiferromagnetic"}, "run_times": {"this_property": ["HSE06 single point with band energies (28 atoms, 30 k-points, bands at 2 k-points, spin-polarised): 88 s on 16 vCPUs (AMD EPYC)."]}}